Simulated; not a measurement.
{"formula": "ZrZnGe2", "space_group": "P4/nmm", "property": "Bader charges", "method": {"name": "r²SCAN, with Bader's analysis of the density", "program": "our DFT code", "known_error": "In our tests on over 100 crystals, our DFT code's and VASP's mean charges of an element differed by 0.01 e in the median, and by about 0.3 e at most, in perchlorates, where our DFT code's match a calculation with all the electrons."}, "notes": ["Sites are numbered by element in the order of the structure's list, and are given only where an element's atoms differ by 0.05 e or more.", "A Bader charge is not an oxidation state: in a salt it's usually smaller, and in an alloy it also counts how the atoms share the space.", "Our own script averages the atoms' charges, and gives any maximum of the density on a bond between two like atoms of a non-metal or metalloid to those atoms.", "Electrons between the atoms, as in an electride, count as an atom's unless the density has a maximum there."], "values": {"mean_charges_e": {"Zr": 1.49, "Zn": 0.05, "Ge": -0.77}, "charges_of_unlike_sites_e": {"Ge1": -0.58, "Ge2": -0.96}, "mean_basin_volumes_Å3": {"Zr": 14.5, "Zn": 14.0, "Ge": 20.2}}, "structure": {"origin_choice": 2, "cell": {"a": 3.813, "c": 9.471}, "sites": [["Zr", "2c", 0.25, 0.25, 0.2701], ["Zn", "2a", 0.75, 0.25, 0], ["Ge", "2b", 0.75, 0.25, 0.5], ["Ge", "2c", 0.25, 0.25, 0.8102]], "relaxed_in": "r²SCAN", "starting_structure": "a calculated one from the Alexandria database"}, "ground_state": {"method": "r²SCAN", "program": "our DFT code", "energy_above_hull_meV_per_atom": 5, "magnetic_order": "none"}, "run_times": {"this_property": ["Our DFT code, r²SCAN single point with Bader charges (8 atoms, 648 k-points): 22 s on 4 vCPUs (AMD EPYC)."]}}